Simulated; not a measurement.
{"formula": "Zn2SeS", "space_group": "R3m", "property": "vacancy", "of": {"defect": "S vacancy", "charge": 0}, "method": {"name": "r²SCAN supercell, relaxed in a fixed cell", "program": "dft", "known_error": "In 25 pure metals the vacancy's energy was 0.3 eV from the measured one on average and up to 1.1 eV off, and five vacancies other than O's in compounds with a gap were 0.2 to 1.1 eV too low; no alloy or metallic compound was checked, and of magnetic compounds only two oxides, whose O vacancies were 0.3 and 0.9 eV too high."}, "notes": ["It is in a supercell of 64 atoms that repeats every 11.1 Å.", "In the compound the chemical potential of S is at most its element's, and wherever it is lower, the vacancy costs less by as much.", "Only the neutral defect was calculated, though in a crystal with a gap a charged one may cost less.", "The remaining notes are on the crystal's structure and ground state.", "The gap in r²SCAN is typically 20 to 30% too narrow, by our tests."], "structure": {"cell": {"a": 3.908, "c": 19.163}, "sites": [["Zn", "3a", 0, 0, 0], ["Zn", "3a", 0, 0, 0.4926], ["Se", "3a", 0, 0, 0.6207], ["S", "3a", 0, 0, 0.1216]], "relaxed_in": "r²SCAN", "starting_structure": "a calculated one from the Materials Project"}, "values": {"formation_energy_with_its_atom_put_in_its_element_eV": 4.1, "the_same_with_no_atom_moved_eV": 4.61, "element_as": "orthorhombic S₈ (space group Fddd)", "change_of_net_moment_muB": 0.0}, "ground_state": {"method": "r²SCAN", "program": "dft", "energy_above_hull_meV_per_atom": 13, "magnetic_order": "none"}, "notes_on_the_results": {"notes": ["Relaxing moves the nearest atoms: 4 Zn by between 0.65 Å inwards and 0.56 Å outwards. The distances that shorten by 0.4 Å or more, to under 3.6 Å, are 2 Zn–Zn from 3.80 to 2.85 Å and 1 Zn–Zn from 3.91 to 3.27 Å.", "The crystal's gap in r²SCAN is 2.03 eV, and the vacancy leaves no level deep in it, and no free electrons or holes. Its filled levels lie in the valence band or near it, so any electrons that it frees lie that low, which doesn't rule out a deep donor.", "A learned potential (PET-OMat) gave DFT its first guess. It also pushed the atoms around this vacancy to look for other minima, and the lowest that it reached in that way led DFT to the form that counts. Such a search can miss a still lower one. Also relaxed: the same site from its first guess, 0.11 eV higher (its largest move is Zn's 0.78 Å and its shortest new contact is Zn–Zn at 3.13 Å)."]}, "run_times": {"this_property": ["The learned potential PET-OMat, relaxations of a supercell with a vacancy (63 atoms, 1 defect position): 39 s on 16 vCPUs (AMD EPYC).", "r²SCAN relaxation in a fixed cell, 4 runs (4 k-points): from 17 s (63 atoms, 5 steps) to 29 s (64 atoms, 5 steps) on 16 vCPUs (AMD EPYC), summing to 90 s.", "r²SCAN single point, 8 runs (63 atoms): from 16 s (4 k-points, spin-polarised) to 50 s (3×3×3 k-mesh) on 16 vCPUs (AMD EPYC), summing to 3.5 min.", "r²SCAN single point, 3 runs: from 4 s (4 atoms, 64 k-points) to 23 s (63 atoms, 4 k-points) on 4 vCPUs (AMD EPYC), summing to 33 s.", "Together these used 92 vCPU-minutes.", "Its runs, timed or not, include those on the perfect crystal, but not any shared ones behind its element's energy."]}}